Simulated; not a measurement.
{"formula": "AgNO2", "space_group": "Imm2", "property": "phonon spectrum", "method": {"name": "harmonic phonons by finite displacements in r²SCAN+rVV10", "program": "Our DFT code for the forces and phonopy 4.13 for the interpolation, with our own scripts for the force constants and sums", "known_error": "In our tests of r²SCAN, 11 of 136 crystals with a measured structure had an imaginary mode, and in 7 crystals whose lowest mode was at 20i to 73i cm⁻¹, VASP's lay within 9 cm⁻¹ of it."}, "notes": ["The LO–TO splitting is from Born charges and ε∞ found by perturbation theory in our DFT code with r²SCAN.", "The optical frequencies at Γ are without the shift of the longitudinal modes.", "The zone's boundary is listed only where a wave doubles the cell.", "A negative frequency is an imaginary one.", "Wavevectors q are in the reciprocal axes of the conventional cell. After ≡ comes the shortest equivalent one.", "The remaining notes are on the crystal's structure and ground state.", "r²SCAN+rVV10 puts Cu's and Ag's filled d levels too high, so such a compound's gap is typically 0.8 to 1.5 eV too narrow, and can close."], "caution": "Some of these results are doubtful; see the notes after them.", "structure": {"cell": {"a": 3.159, "b": 6.336, "c": 5.115}, "sites": [["Ag", "2a", 0, 0, 0], ["N", "2a", 0, 0, 0.4414], ["O", "4d", 0, 0.1662, 0.5738]], "relaxed_in": "r²SCAN+rVV10", "starting_structure": "a measured one from the Crystallography Open Database"}, "values": {"has_imaginary_modes": null, "highest_frequency_cm-1": 1350, "optical_frequencies_at_gamma_cm-1": [29, 117, 123, 204, 261, 325, 858, 1240, 1317], "highest_longitudinal_frequency_at_gamma_cm-1": 1350, "frequencies_at_zone_boundary_cm-1": {"q = (0, 1/2, 1/2)": [-7, 69, 76, 98, 101, 151, 186, 241, 335, 864, 1301, 1319], "q = (0, 0, 1) ≡ (0, 1, 0)": [26, 47, 62, 82, 124, 126, 214, 291, 340, 860, 1313, 1316], "q = (1/2, 1/2, 0)": [29, 43, 54, 106, 162, 187, 210, 273, 372, 857, 1239, 1310], "q = (1/2, 0, 1/2)": [49, 63, 109, 133, 153, 157, 197, 239, 383, 862, 1243, 1312]}, "dispersion_cm-1": {"(ζ, 0, 0)": {"ζ = 0": [0, 0, 0, 110, 117, 123, 204, 261, 326, 858, 1240, 1317], "ζ = 1/12*": [-4, 7, 24, 114, 115, 128, 204, 261, 330, 858, 1239, 1317], "ζ = 1/4*": [22, 22, 57, 110, 140, 151, 205, 262, 351, 857, 1232, 1314], "ζ = 1/2": [42, 52, 68, 104, 162, 177, 209, 271, 371, 857, 1239, 1311], "ζ = 3/4*": [48, 49, 60, 116, 130, 157, 210, 284, 359, 859, 1284, 1313], "ζ = 1": [26, 47, 62, 82, 124, 126, 214, 291, 340, 860, 1313, 1316]}, "(0, ζ, 0)": {"ζ = 0": [0, 0, 0, 29, 123, 145, 209, 261, 325, 858, 1317, 1350], "ζ = 1/4*": [-6, 23, 36, 45, 123, 139, 207, 267, 328, 858, 1316, 1348], "ζ = 1/2": [13, 43, 52, 72, 124, 127, 207, 279, 333, 859, 1314, 1339], "ζ = 3/4*": [24, 54, 65, 72, 123, 126, 211, 288, 338, 859, 1312, 1325], "ζ = 1": [26, 47, 62, 82, 124, 126, 214, 291, 340, 860, 1313, 1316]}, "(0, 0, ζ)": {"ζ = 0": [0, 0, 0, 29, 117, 123, 204, 280, 325, 862, 1240, 1322], "ζ = 1/6*": [-8, 19, 40, 62, 118, 120, 199, 273, 327, 863, 1246, 1322], "ζ = 1/4*": [-7, 27, 49, 91, 116, 120, 194, 264, 329, 864, 1253, 1322], "ζ = 1/2": [17, 44, 83, 100, 121, 146, 190, 242, 335, 865, 1281, 1320], "ζ = 3/4*": [25, 48, 87, 106, 113, 122, 205, 272, 339, 862, 1304, 1318], "ζ = 1": [26, 47, 62, 82, 124, 126, 214, 291, 340, 860, 1313, 1316]}}, "density_of_states": {"bin_width_cm-1": 100, "percent_of_modes": [25, 29, 13, 8, 0, 0, 0, 0, 8, 0, 0, 0, 7, 10], "percent_imaginary": 0.2}, "mean_frequency_cm-1": null, "zero_point_energy_meV_per_atom": null, "vibrational_entropy_J_per_K_mol_atoms": null, "isochoric_heat_capacity_J_per_K_mol_atoms": null}, "measured": ["The measured standard entropy is 32.05 J/(K·mol of atoms), at 298 K (quoted by Stern, Journal of Physical and Chemical Reference Data, 1972).", "A measured entropy includes any share of the spins and of the conduction electrons, and what expansion adds, which a value at a fixed volume leaves out."], "ground_state": {"method": "r²SCAN+rVV10", "program": "our DFT code", "energy_above_hull_meV_per_atom": 103, "magnetic_order": "none"}, "notes_on_the_results": {"notes": ["The force constants are from frozen waves at 12 distinct wavevectors, on a superlattice that is at least 12 Å across. One more wave was calculated, where the interpolation was imaginary. 2 further waves were calculated apart, and the interpolation doesn't use them.", "It isn't settled whether any mode is imaginary. The lowest calculated mode is 7i cm⁻¹ at q = (0, 1/2, 1/2). That mode's stiffness is within the calculation's noise of zero. It has 91% of its kinetic energy on Ag, and moves the atoms mostly along a. Ag moves furthest.", "The sums over the modes don't count as values, since they need every mode to be real, which is in doubt. With every imaginary mode, which is 0.2% of all, taken as a real one of the same size, the sums over the zone give a mean frequency of 401 cm⁻¹, a zero-point energy of 74.7 meV per atom, and at 298 K an entropy of 30.0 and a heat capacity of 18.5 J/(K·mol of atoms). The lowest gap in the spectrum runs from 214 to 238 cm⁻¹.", "The dispersion's lines are in the reciprocal axes of the conventional cell, and run from Γ up to the wave that doubles the primitive cell. A point with * is interpolated, which is least sure for the lowest branches, and can make a real mode imaginary. At ζ = 0 the longitudinal modes have their shift for that direction. A mode with * that lies below the lowest calculated one may be the interpolation's own error. Here the interpolation may well make the lowest modes too soft.", "The remaining notes are on the crystal's structure and ground state.", "Its volume ends 9% smaller and its cell's a ends 10% shorter than in the measured structure from which it began, which is beyond the usual error.", "The crystal's strongest bonds, judged by their lengths, formed chains before its relaxation, and now form a three-dimensional network."]}, "run_times": {"this_property": ["Our DFT code, r²SCAN+rVV10 single point, 38 runs: from 16 s (4 atoms, 480 k-points) to 80 s (8 atoms, 256 k-points) on 4 vCPUs (Intel Xeon), summing to 33 min.", "Our DFT code, r²SCAN+rVV10 single point, 70 runs: from 8 s (12 atoms, 150 k-points) to 93 s (24 atoms, 80 k-points) on 16 vCPUs (Intel Xeon), summing to 24 min.", "Our DFT code, r²SCAN DFPT permittivity and Born charges with their ground state (4 atoms, 288 k-points, further k-points of its own for the field's response): 52 s on 4 vCPUs (Intel Xeon).", "phonopy, phonon spectrum and thermal properties from given force constants (4 atoms): 2 s on 4 vCPUs (AMD EPYC).", "phonopy, phonon density of states from given force constants (4 atoms): 2 s on 4 vCPUs (AMD EPYC).", "phonopy, phonon dispersion from given force constants (4 atoms): 2 s on 4 vCPUs (AMD EPYC).", "Together these used 8.7 vCPU-hours."]}}